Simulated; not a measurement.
{"formula": "Ba3BiRuIrO9", "space_group": "Cc", "property": "surface energy and band edges", "of": {"face": "(0 0 1)", "terminations": ["half a plane of Bi, with O at 1.01 Å beneath it as cut", "half a plane of Bi, with O at 1.20 Å beneath it as cut"], "pattern": "2 of 2 that end so"}, "method": {"name": "r²SCAN on a slab", "program": "dft"}, "notes": ["The cut leaves half of one plane on each side, and a face that ends in a whole plane can have very different values.", "The slab's two sides differ, so its energy and stress are their means, and any pair of numbers is in the order of the terminations.", "The slab is bare and stoichiometric. A learned potential (PET-OMat) chose its cut and starting positions, from which r²SCAN relaxed it, with its middle held.", "The values leave out spin–orbit coupling.", "The remaining notes are on the crystal's structure and ground state.", "The magnetic orders were compared without spin–orbit coupling, which is strong on Ru, and can change which is lowest.", "r²SCAN can choose the wrong magnetic order, or give one to a crystal that really has none."], "caution": "Some of these results are doubtful; see the notes after them.", "values": {"mean_surface_energy_J_per_m2": null, "ionisation_energy_eV": null, "electron_affinity_eV": null}, "structure": {"cell": {"a": 5.957, "b": 10.276, "c": 14.764, "beta": 91.84}, "sites": [["Ba", "4a", 0, 0.0054, 0], ["Ba", "4a", 0.0025, 0.3323, 0.3447], ["Ba", "4a", 0.4892, 0.1651, 0.1525], ["Bi", "4a", 0.4943, 0.4992, 0.2481], ["Ru", "4a", 0.0117, 0.3349, 0.9165], ["Ir", "4a", 0.4823, 0.1657, 0.5851], ["O", "4a", 0.0329, 0.1764, 0.8482], ["O", "4a", 0.1915, 0.4062, 0.1798], ["O", "4a", 0.2254, 0.0921, 0.6513], ["O", "4a", 0.2325, 0.2607, 0.0105], ["O", "4a", 0.2635, 0.2401, 0.4894], ["O", "4a", 0.2613, 0.4087, 0.8544], ["O", "4a", 0.3032, 0.0908, 0.3295], ["O", "4a", 0.4608, 0.3273, 0.6594], ["O", "4a", 0.4993, 0.0081, 0.4999]], "relaxed_in": "r²SCAN", "starting_structure": "a calculated one from the Materials Project", "slab": {"atoms": 120, "thickness_A": 29.5, "surface_cell": {"a": 5.94, "b": 10.31, "gamma": 89.8}}}, "ground_state": {"method": "r²SCAN", "program": "dft", "energy_above_hull_meV_per_atom": 11, "magnetic_order": "antiferromagnetic"}, "notes_on_the_results": {"notes": ["More than 3.5 Å below the face, neighbouring atoms move 0.5 Å against each other as the slab relaxes, so it may no longer be a piece of this crystal. So its figures are unreliable, and none is given as a value.", "The cut breaks 16.3 Ba–O (2.82 to 3.34 Å) and 9.8 Bi–O (2.22 to 2.36 Å) bonds per nm², besides 3.3 Ba–O (3.43 Å) contacts, for the two new faces together.", "The remaining notes are on the crystal's structure and ground state.", "The ground state's band edges weren't searched for again with spin–orbit coupling, so its gap with that may be too wide.", "Without a U, the gap in r²SCAN of a compound with moments on an open d shell can be several times too narrow."], "on_the_method": {"known_error": "None applies, since it gives no value."}}, "run_times": {"this_property": ["The learned potential PET-OMat, first guess at the structure, which DFT may not use (60 atoms): 14 s on 4 vCPUs (Intel Xeon).", "The learned potential PET-OMat, screening and relaxations of candidate slabs, 5 runs: from 16 s (at most 96 atoms) to 11 min (at most 200 atoms, 11 faces) on 16 vCPUs, summing to 19 min.", "r²SCAN relaxation in a fixed cell, 10 runs (spin-polarised, cell with vacuum): from 2.5 min (60 atoms, 12 k-points, 9 steps) to 18 min (180 atoms, 4 k-points, 10 steps) on 16 vCPUs, summing to 79 min.", "r²SCAN relaxation in a fixed cell, 6 runs (spin-polarised, cell with vacuum): from 7.7 min (120 atoms, 12 k-points, 7 steps) to 35 min (120 atoms, 28 k-points, 10 steps) on 32 vCPUs, summing to 1.7 h.", "r²SCAN single point, 20 runs (spin-polarised): from 51 s (60 atoms, 8 k-points, cell with vacuum) to 31 min (240 atoms, 6 k-points, cell with vacuum) on 16 vCPUs, summing to 2.6 h.", "r²SCAN single point, 10 runs (spin-polarised): from 10 min (60 atoms, 300 k-points) to 57 min (180 atoms, 20 k-points, cell with vacuum) on 32 vCPUs (Intel Xeon), summing to 5.6 h.", "r²SCAN single point with band energies, 5 runs (spin-polarised, cell with vacuum): from 12 min to 29 min (both of those: 120 atoms, 60 k-points, bands at 22 k-points) on 32 vCPUs, summing to 1.7 h.", "r²SCAN single point with band energies, 3 runs (spin-polarised): from 30 s (60 atoms, 12 k-points, bands at 1 k-point) to 23 min (180 atoms, 6 k-points, bands at 14 k-points, cell with vacuum) on 16 vCPUs, summing to 24 min.", "HSE06 single point with band energies (60 atoms, 6 k-points, bands at 4 k-points, spin-polarised): 4.9 min on 32 vCPUs (Intel Xeon).", "HSE06 single point, 2 runs (spin-polarised, cell with vacuum): 9.9 min (60 atoms, 8 k-points) and 35 min (120 atoms, 4 k-points) on 16 vCPUs (AMD EPYC).", "HSE06 single point (120 atoms, 4 k-points, spin-polarised, cell with vacuum): 31 min on 32 vCPUs (Intel Xeon).", "Together these used 395 vCPU-hours.", "These runs were for 6 cuts of its faces together."]}}